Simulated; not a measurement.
{"formula": "Y3TaRu4", "space_group": "P4/mmm", "property": "optical response and colour of a metal", "method": {"name": "r²SCAN", "program": "dft", "known_error": "In our tests on 21 metals, its reflectance near 633 nm missed the measured one by 4 percentage points in the median, but by 19 to 28 in copper, TiN and AuAl₂, and in an earlier test by 38 in VN."}, "notes": ["The spectrum is that of independent particles, without local fields or spin–orbit coupling. The free electrons' damping isn't calculated, but taken as 0.1 eV. The transitions between bands are smeared by 0.1 eV, and their lifetimes, which would smooth peaks and dips, are left out.", "A reflectance is a flat surface's at normal incidence, and the colour is that of its mirror reflection in daylight. They and ε are means over polarisations. The film is free-standing and has that mean ε, and the sunlight is AM1.5G. The sphere is far smaller than the wavelength, and a value for a range is a mean over photon energy. The dip is the lowest clear local minimum from 390 to 750 nm, and its place is only rough.", "The lowest plasmon is taken as the first energy at which ε₁ rises through zero with an ε₂ under 2, or under 5 if that zero is sharp. The strongest peak of energy loss can lie far higher. Over 8 eV ε₁ often grazes zero, so the plasmon can be many eV wide, and another zero could have counted. Its energy hasn't been tested against measurement."], "values": {"unscreened_plasma_energy_of_free_electrons_eV": 5.05, "least_unscreened_plasma_energy_over_polarisations_eV": 4.14, "polarisation_of_plasmon_and_onset": "across c", "lowest_plasmon_eV": 11.82, "interband_onset_eV": null, "reflectance_percent": {"450 nm": 44, "550 nm": 45, "633 nm": 50, "650 nm": 52}, "permittivity_at_633_nm": {"ε1": 0.78, "ε2": 15}, "dip_in_reflectance": {"wavelength_nm": 440, "reflectance_percent": 43}, "interband_ε2": {"0.5 eV": 47, "0.75 eV": 30, "1 eV": 26, "1.25 eV": 27, "1.5 eV": 23, "2 eV": 15, "3 eV": 15, "5 eV": 12}, "colour_CIELAB": {"L*": 74, "a*": 1, "b*": 2, "C*": 3}, "sunlight_absorbed_by_an_opaque_piece_percent": 44, "daylight_through_a_10_nm_film_percent": 28, "width_of_hyperbolic_range_eV": 0.0, "absorption_of_a_small_sphere_in_water_um2_per_um3": {"400 to 700 nm": 14, "700 to 1350 nm": 5.9}, "mean_interband_ε2_from_800_to_2500_nm": 29}, "structure": {"cell": {"a": 3.293, "c": 13.611}, "sites": [["Y", "1a", 0, 0, 0], ["Y", "2g", 0, 0, 0.2521], ["Ta", "1b", 0, 0, 0.5], ["Ru", "2h", 0.5, 0.5, 0.1289], ["Ru", "2h", 0.5, 0.5, 0.3929]], "relaxed_in": "r²SCAN", "starting_structure": "a calculated one from the Alexandria database"}, "ground_state": {"method": "r²SCAN", "program": "dft", "energy_above_hull_meV_per_atom": 18, "magnetic_order": "none"}, "notes_on_the_results": {"notes": ["The free electrons' plasma energy is 5.05 eV (5.5 across c and 4.1 along c). The plasmon is given for light polarised across c, where the crystal conducts best. That polarisation's ε₁ first rises through zero at 1.34 eV, but with an ε₂ of 20 that is too damped to count as a plasmon. The lowest zero that is sharp, or has little loss, is the plasmon at 11.82 eV.", "Up to 8 eV, the mean ε₂ of the transitions between bands has a local peak of 18 at 3.6 eV. For light polarised across c, the ε₂ of the transitions between bands is already over 1 at 0.3 eV, the lowest energy that is looked at, so no onset is given. A clear window, in which it stays under 1 just above the plasmon, is looked for only where the plasmon lies under 5 eV.", "At 633 nm, by axis, ε is 4.3 + 16i across c and −6.2 + 13i along c. Depending on the polarisation, it reflects 46% across c and 58% along c, a contrast of 12 points.", "The absorption of a small sphere of it in water has no strong, clear peak between 0.5 and 5 eV, but rises to 46 μm² per μm³ by 5 eV. The sphere's plasmon needs ε₁ near −3.5 and a small ε₂.", "From 1.34 eV to 2.18 eV, ε₁ is negative for one polarisation and positive for another, and that is the widest of several such stretches. But to count as hyperbolic it has to be larger in size than ε₂ in both, and no such range is 0.05 eV wide. Within that stretch it comes nearest at 2.04 eV, where ε is 5.4 + 16i across c and −4.0 + 12i along c."]}, "run_times": {"this_property": ["r²SCAN single point with independent-particle optics (8 atoms, 392 k-points, 140 bands, k·p interpolation between the k-points): 1.7 min on 4 vCPUs (AMD EPYC)."]}}